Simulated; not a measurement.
{"formula": "KTh2V3O12", "space_group": "C2/c", "property": "infrared spectrum", "method": {"name": "r²SCAN, from the harmonic vibrations at Γ and the Born charges", "program": "dft", "known_error": "In our tests of r²SCAN on 200 measured infrared and Raman lines of 41 crystals, half of the frequencies were within 1.6% and nine in ten within 7%, soft ones worst, but no intensity was compared with a measurement."}, "notes": ["By symmetry, the optical modes are 26Ag + 28Bg, seen in Raman spectra alone; and 25Au + 26Bu, seen in infrared spectra alone.", "Only a few kinds of bond are examined in naming a mode's motion, so it may also stretch others.", "The lines are at their harmonic, transverse frequencies. Stability away from Γ wasn't calculated. Intensities are areas, averaged over directions and for a mole of the formula as it's written. A relative one has the largest as 100, and is null where symmetry forbids the line. Brackets give the direction of the field that is absorbed. Only the main shares of the kinetic energy are given.", "The values leave out spin–orbit coupling.", "The remaining notes are on the crystal's structure and ground state.", "In a chromate or an alkali metal's vanadate, the gap in r²SCAN can be too wide, as four were by 15 to 23% in our tests."], "caution": "Some of these results are doubtful; see the notes after them.", "values": {"infrared_active_lines": 51, "strongest_line_cm-1": 814, "its_intensity_km_per_mol": 3938, "total_intensity_km_per_mol": 18129, "highest_polar_longitudinal_frequency_cm-1": 968, "lines": [{"frequency_cm-1": 20, "symmetry": "Bu (⊥ b)", "relative_intensity": 0, "raman_active": false, "kinetic_energy": "K 94%"}, {"frequency_cm-1": 41, "symmetry": "Bg", "relative_intensity": null, "raman_active": true, "kinetic_energy": "K 66%, O 22%"}, {"frequency_cm-1": 46, "symmetry": "Bg", "relative_intensity": null, "raman_active": true, "kinetic_energy": "Th 40%, O 38%, K 18%"}, {"frequency_cm-1": 65, "symmetry": "Bu (⊥ b)", "relative_intensity": 0, "raman_active": false, "kinetic_energy": "O 48%, Th 34%, V 16%"}, {"frequency_cm-1": 70, "symmetry": "Bg", "relative_intensity": null, "raman_active": true, "kinetic_energy": "Th 69%, O 23%"}, {"frequency_cm-1": 73, "symmetry": "Ag", "relative_intensity": null, "raman_active": true, "kinetic_energy": "Th 81%"}, {"frequency_cm-1": 79, "symmetry": "Bg", "relative_intensity": null, "raman_active": true, "kinetic_energy": "O 43%, Th 40%"}, {"frequency_cm-1": 82, "symmetry": "Au (∥ b)", "relative_intensity": 0, "raman_active": false, "kinetic_energy": "Th 39%, O 25%, V 18%"}, {"frequency_cm-1": 89, "symmetry": "Bu (⊥ b)", "relative_intensity": 0, "raman_active": false, "kinetic_energy": "Th 45%, O 38%"}, {"frequency_cm-1": 91, "symmetry": "Ag", "relative_intensity": null, "raman_active": true, "kinetic_energy": "Th 86%"}, {"frequency_cm-1": 95, "symmetry": "Ag", "relative_intensity": null, "raman_active": true, "kinetic_energy": "K 45%, V 26%, O 25%"}, {"frequency_cm-1": 96, "symmetry": "Bg", "relative_intensity": null, "raman_active": true, "kinetic_energy": "O 46%, Th 34%, V 17%"}, {"frequency_cm-1": 96, "symmetry": "Au (∥ b)", "relative_intensity": 0, "raman_active": false, "kinetic_energy": "Th 78%"}, {"frequency_cm-1": 114, "symmetry": "Bg", "relative_intensity": null, "raman_active": true, "kinetic_energy": "O 44%, Th 30%, V 19%"}, {"frequency_cm-1": 115, "symmetry": "Au (∥ b)", "relative_intensity": 0, "raman_active": false, "kinetic_energy": "Th 44%, K 34%, O 17%"}, {"frequency_cm-1": 121, "symmetry": "Ag", "relative_intensity": null, "raman_active": true, "kinetic_energy": "Th 71%"}, {"frequency_cm-1": 122, "symmetry": "Bu (⊥ b)", "relative_intensity": 2, "raman_active": false, "kinetic_energy": "K 66%, Th 16%"}, {"frequency_cm-1": 124, "symmetry": "Bg", "relative_intensity": null, "raman_active": true, "kinetic_energy": "K 75%"}, {"frequency_cm-1": 133, "symmetry": "Au (∥ b)", "relative_intensity": 0, "raman_active": false, "kinetic_energy": "O 64%"}, {"frequency_cm-1": 134, "symmetry": "Bu (⊥ b)", "relative_intensity": 15, "raman_active": false, "kinetic_energy": "O 38%, Th 33%, V 18%"}, {"frequency_cm-1": 135, "symmetry": "Ag", "relative_intensity": null, "raman_active": true, "kinetic_energy": "O 38%, K 35%, V 18%"}, {"frequency_cm-1": 141, "symmetry": "Au (∥ b)", "relative_intensity": 0, "raman_active": false, "kinetic_energy": "O 63%, V 34%", "motion": "shifts VO₄ groups"}, {"frequency_cm-1": 142, "symmetry": "Bg", "relative_intensity": null, "raman_active": true, "kinetic_energy": "O 57%, V 26%", "motion": "stretches Th–O"}, {"frequency_cm-1": 146, "symmetry": "Ag", "relative_intensity": null, "raman_active": true, "kinetic_energy": "O 60%, V 26%", "motion": "shifts VO₄ groups"}, {"frequency_cm-1": 152, "symmetry": "Bg", "relative_intensity": null, "raman_active": true, "kinetic_energy": "O 66%"}, {"frequency_cm-1": 152, "symmetry": "Au (∥ b)", "relative_intensity": 6, "raman_active": false, "kinetic_energy": "O 35%, V 27%, K 24%"}, {"frequency_cm-1": 153, "symmetry": "Ag", "relative_intensity": null, "raman_active": true, "kinetic_energy": "O 68%, V 19%"}, {"frequency_cm-1": 157, "symmetry": "Bu (⊥ b)", "relative_intensity": 5, "raman_active": false, "kinetic_energy": "O 62%, V 21%"}, {"frequency_cm-1": 158, "symmetry": "Ag", "relative_intensity": null, "raman_active": true, "kinetic_energy": "O 63%, V 28%", "motion": "shifts VO₄ groups"}, {"frequency_cm-1": 168, "symmetry": "Bu (⊥ b)", "relative_intensity": 20, "raman_active": false, "kinetic_energy": "O 55%, Th 29%"}, {"frequency_cm-1": 174, "symmetry": "Bg", "relative_intensity": null, "raman_active": true, "kinetic_energy": "O 55%, V 35%", "motion": "shifts VO₄ groups"}, {"frequency_cm-1": 175, "symmetry": "Bu (⊥ b)", "relative_intensity": 4, "raman_active": false, "kinetic_energy": "O 70%, V 17%"}, {"frequency_cm-1": 178, "symmetry": "Au (∥ b)", "relative_intensity": 17, "raman_active": false, "kinetic_energy": "O 61%, V 21%, Th 18%"}, {"frequency_cm-1": 189, "symmetry": "Ag", "relative_intensity": null, "raman_active": true, "kinetic_energy": "O 81%", "motion": "turns VO₄ groups"}, {"frequency_cm-1": 191, "symmetry": "Bu (⊥ b)", "relative_intensity": 0, "raman_active": false, "kinetic_energy": "O 83%, V 15%", "motion": "turns VO₄ groups"}, {"frequency_cm-1": 194, "symmetry": "Bg", "relative_intensity": null, "raman_active": true, "kinetic_energy": "O 84%", "motion": "turns VO₄ groups"}, {"frequency_cm-1": 196, "symmetry": "Au (∥ b)", "relative_intensity": 1, "raman_active": false, "kinetic_energy": "O 84%", "motion": "turns VO₄ groups"}, {"frequency_cm-1": 201, "symmetry": "Ag", "relative_intensity": null, "raman_active": true, "kinetic_energy": "O 60%, V 35%", "motion": "shifts VO₄ groups"}, {"frequency_cm-1": 201, "symmetry": "Bg", "relative_intensity": null, "raman_active": true, "kinetic_energy": "O 67%, V 26%", "motion": "shifts VO₄ groups"}, {"frequency_cm-1": 210, "symmetry": "Bu (⊥ b)", "relative_intensity": 6, "raman_active": false, "kinetic_energy": "O 80%, V 17%"}, {"frequency_cm-1": 210, "symmetry": "Au (∥ b)", "relative_intensity": 0, "raman_active": false, "kinetic_energy": "O 91%", "motion": "turns VO₄ groups"}, {"frequency_cm-1": 215, "symmetry": "Bg", "relative_intensity": null, "raman_active": true, "kinetic_energy": "O 51%, V 38%", "motion": "shifts VO₄ groups"}, {"frequency_cm-1": 218, "symmetry": "Bu (⊥ b)", "relative_intensity": 0, "raman_active": false, "kinetic_energy": "O 77%, V 22%"}, {"frequency_cm-1": 226, "symmetry": "Au (∥ b)", "relative_intensity": 5, "raman_active": false, "kinetic_energy": "O 63%, V 23%", "motion": "stretches Th–O"}, {"frequency_cm-1": 228, "symmetry": "Ag", "relative_intensity": null, "raman_active": true, "kinetic_energy": "O 87%", "motion": "turns VO₄ groups"}, {"frequency_cm-1": 233, "symmetry": "Bu (⊥ b)", "relative_intensity": 0, "raman_active": false, "kinetic_energy": "O 68%, V 30%"}, {"frequency_cm-1": 237, "symmetry": "Au (∥ b)", "relative_intensity": 4, "raman_active": false, "kinetic_energy": "O 84%", "motion": "turns VO₄ groups"}, {"frequency_cm-1": 241, "symmetry": "Bg", "relative_intensity": null, "raman_active": true, "kinetic_energy": "O 89%", "motion": "turns VO₄ groups"}, {"frequency_cm-1": 255, "symmetry": "Bu (⊥ b)", "relative_intensity": 1, "raman_active": false, "kinetic_energy": "O 95%", "motion": "turns VO₄ groups"}, {"frequency_cm-1": 259, "symmetry": "Bg", "relative_intensity": null, "raman_active": true, "kinetic_energy": "O 63%, V 34%", "motion": "shifts VO₄ groups"}, {"frequency_cm-1": 285, "symmetry": "Ag", "relative_intensity": null, "raman_active": true, "kinetic_energy": "O 98%", "motion": "turns VO₄ groups"}, {"frequency_cm-1": 297, "symmetry": "Au (∥ b)", "relative_intensity": 0, "raman_active": false, "kinetic_energy": "O 90%", "motion": "bends VO₄ groups"}, {"frequency_cm-1": 302, "symmetry": "Au (∥ b)", "relative_intensity": 2, "raman_active": false, "kinetic_energy": "O 89%", "motion": "bends VO₄ groups"}, {"frequency_cm-1": 308, "symmetry": "Bg", "relative_intensity": null, "raman_active": true, "kinetic_energy": "O 88%", "motion": "bends VO₄ groups"}, {"frequency_cm-1": 310, "symmetry": "Bu (⊥ b)", "relative_intensity": 3, "raman_active": false, "kinetic_energy": "O 90%", "motion": "bends VO₄ groups"}, {"frequency_cm-1": 317, "symmetry": "Ag", "relative_intensity": null, "raman_active": true, "kinetic_energy": "O 98%", "motion": "bends VO₄ groups"}, {"frequency_cm-1": 326, "symmetry": "Ag", "relative_intensity": null, "raman_active": true, "kinetic_energy": "O 92%", "motion": "bends VO₄ groups"}, {"frequency_cm-1": 330, "symmetry": "Au (∥ b)", "relative_intensity": 5, "raman_active": false, "kinetic_energy": "O 84%", "motion": "bends VO₄ groups"}, {"frequency_cm-1": 335, "symmetry": "Bu (⊥ b)", "relative_intensity": 0, "raman_active": false, "kinetic_energy": "O 85%", "motion": "bends VO₄ groups"}, {"frequency_cm-1": 340, "symmetry": "Ag", "relative_intensity": null, "raman_active": true, "kinetic_energy": "O 87%", "motion": "bends VO₄ groups"}, {"frequency_cm-1": 341, "symmetry": "Bu (⊥ b)", "relative_intensity": 2, "raman_active": false, "kinetic_energy": "O 89%", "motion": "bends VO₄ groups"}, {"frequency_cm-1": 345, "symmetry": "Bg", "relative_intensity": null, "raman_active": true, "kinetic_energy": "O 90%", "motion": "bends VO₄ groups"}, {"frequency_cm-1": 347, "symmetry": "Au (∥ b)", "relative_intensity": 2, "raman_active": false, "kinetic_energy": "O 92%", "motion": "bends VO₄ groups"}, {"frequency_cm-1": 353, "symmetry": "Bg", "relative_intensity": null, "raman_active": true, "kinetic_energy": "O 90%", "motion": "bends VO₄ groups"}, {"frequency_cm-1": 356, "symmetry": "Ag", "relative_intensity": null, "raman_active": true, "kinetic_energy": "O 87%", "motion": "bends VO₄ groups"}, {"frequency_cm-1": 371, "symmetry": "Au (∥ b)", "relative_intensity": 0, "raman_active": false, "kinetic_energy": "O 91%", "motion": "bends VO₄ groups"}, {"frequency_cm-1": 373, "symmetry": "Ag", "relative_intensity": null, "raman_active": true, "kinetic_energy": "O 91%", "motion": "bends VO₄ groups"}, {"frequency_cm-1": 386, "symmetry": "Bg", "relative_intensity": null, "raman_active": true, "kinetic_energy": "O 83%, V 17%", "motion": "bends VO₄ groups"}, {"frequency_cm-1": 388, "symmetry": "Ag", "relative_intensity": null, "raman_active": true, "kinetic_energy": "O 91%", "motion": "bends VO₄ groups"}, {"frequency_cm-1": 395, "symmetry": "Bu (⊥ b)", "relative_intensity": 7, "raman_active": false, "kinetic_energy": "O 80%, V 20%", "motion": "bends VO₄ groups"}, {"frequency_cm-1": 396, "symmetry": "Au (∥ b)", "relative_intensity": 0, "raman_active": false, "kinetic_energy": "O 98%", "motion": "bends VO₄ groups"}, {"frequency_cm-1": 400, "symmetry": "Au (∥ b)", "relative_intensity": 0, "raman_active": false, "kinetic_energy": "O 90%", "motion": "bends VO₄ groups"}, {"frequency_cm-1": 405, "symmetry": "Ag", "relative_intensity": null, "raman_active": true, "kinetic_energy": "O 87%", "motion": "bends VO₄ groups"}, {"frequency_cm-1": 405, "symmetry": "Bu (⊥ b)", "relative_intensity": 1, "raman_active": false, "kinetic_energy": "O 94%", "motion": "bends VO₄ groups"}, {"frequency_cm-1": 411, "symmetry": "Bg", "relative_intensity": null, "raman_active": true, "kinetic_energy": "O 91%", "motion": "bends VO₄ groups"}, {"frequency_cm-1": 431, "symmetry": "Bu (⊥ b)", "relative_intensity": 9, "raman_active": false, "kinetic_energy": "O 74%, V 26%", "motion": "bends VO₄ groups"}, {"frequency_cm-1": 438, "symmetry": "Ag", "relative_intensity": null, "raman_active": true, "kinetic_energy": "O 85%", "motion": "bends VO₄ groups"}, {"frequency_cm-1": 439, "symmetry": "Bg", "relative_intensity": null, "raman_active": true, "kinetic_energy": "O 87%", "motion": "bends VO₄ groups"}, {"frequency_cm-1": 443, "symmetry": "Bu (⊥ b)", "relative_intensity": 1, "raman_active": false, "kinetic_energy": "O 82%, V 17%", "motion": "bends VO₄ groups"}, {"frequency_cm-1": 459, "symmetry": "Bg", "relative_intensity": null, "raman_active": true, "kinetic_energy": "O 81%, V 18%", "motion": "bends VO₄ groups"}, {"frequency_cm-1": 510, "symmetry": "Au (∥ b)", "relative_intensity": 0, "raman_active": false, "kinetic_energy": "O 81%, V 18%", "motion": "bends VO₄ groups"}, {"frequency_cm-1": 746, "symmetry": "Bu (⊥ b)", "relative_intensity": 76, "raman_active": false, "kinetic_energy": "O 71%, V 29%", "motion": "stretches V–O antisymmetrically"}, {"frequency_cm-1": 753, "symmetry": "Ag", "relative_intensity": null, "raman_active": true, "kinetic_energy": "O 69%, V 31%", "motion": "stretches V–O antisymmetrically"}, {"frequency_cm-1": 760, "symmetry": "Au (∥ b)", "relative_intensity": 12, "raman_active": false, "kinetic_energy": "O 69%, V 31%", "motion": "stretches V–O antisymmetrically"}, {"frequency_cm-1": 761, "symmetry": "Bg", "relative_intensity": null, "raman_active": true, "kinetic_energy": "O 65%, V 35%", "motion": "stretches V–O antisymmetrically"}, {"frequency_cm-1": 772, "symmetry": "Bu (⊥ b)", "relative_intensity": 80, "raman_active": false, "kinetic_energy": "O 65%, V 35%", "motion": "stretches V–O antisymmetrically"}, {"frequency_cm-1": 806, "symmetry": "Ag", "relative_intensity": null, "raman_active": true, "kinetic_energy": "O 65%, V 35%", "motion": "stretches V–O antisymmetrically"}, {"frequency_cm-1": 809, "symmetry": "Ag", "relative_intensity": null, "raman_active": true, "kinetic_energy": "O 69%, V 31%", "motion": "stretches V–O antisymmetrically"}, {"frequency_cm-1": 814, "symmetry": "Au (∥ b)", "relative_intensity": 100, "raman_active": false, "kinetic_energy": "O 64%, V 36%", "motion": "stretches V–O antisymmetrically"}, {"frequency_cm-1": 814, "symmetry": "Bu (⊥ b)", "relative_intensity": 10, "raman_active": false, "kinetic_energy": "O 62%, V 38%", "motion": "stretches V–O antisymmetrically"}, {"frequency_cm-1": 817, "symmetry": "Bg", "relative_intensity": null, "raman_active": true, "kinetic_energy": "O 66%, V 34%", "motion": "stretches V–O antisymmetrically"}, {"frequency_cm-1": 835, "symmetry": "Au (∥ b)", "relative_intensity": 10, "raman_active": false, "kinetic_energy": "O 67%, V 33%", "motion": "stretches V–O antisymmetrically"}, {"frequency_cm-1": 840, "symmetry": "Bg", "relative_intensity": null, "raman_active": true, "kinetic_energy": "O 67%, V 33%", "motion": "stretches V–O antisymmetrically"}, {"frequency_cm-1": 845, "symmetry": "Ag", "relative_intensity": null, "raman_active": true, "kinetic_energy": "O 70%, V 29%", "motion": "stretches V–O antisymmetrically"}, {"frequency_cm-1": 852, "symmetry": "Bg", "relative_intensity": null, "raman_active": true, "kinetic_energy": "O 67%, V 33%", "motion": "stretches V–O antisymmetrically"}, {"frequency_cm-1": 858, "symmetry": "Bu (⊥ b)", "relative_intensity": 34, "raman_active": false, "kinetic_energy": "O 67%, V 33%", "motion": "stretches V–O antisymmetrically"}, {"frequency_cm-1": 862, "symmetry": "Au (∥ b)", "relative_intensity": 6, "raman_active": false, "kinetic_energy": "O 85%", "motion": "stretches V–O"}, {"frequency_cm-1": 877, "symmetry": "Bu (⊥ b)", "relative_intensity": 2, "raman_active": false, "kinetic_energy": "O 96%", "motion": "stretches V–O"}, {"frequency_cm-1": 877, "symmetry": "Ag", "relative_intensity": null, "raman_active": true, "kinetic_energy": "O 97%", "motion": "stretches V–O symmetrically"}, {"frequency_cm-1": 880, "symmetry": "Au (∥ b)", "relative_intensity": 0, "raman_active": false, "kinetic_energy": "O 96%", "motion": "stretches V–O"}, {"frequency_cm-1": 887, "symmetry": "Bg", "relative_intensity": null, "raman_active": true, "kinetic_energy": "O 96%", "motion": "stretches V–O"}, {"frequency_cm-1": 890, "symmetry": "Au (∥ b)", "relative_intensity": 2, "raman_active": false, "kinetic_energy": "O 87%", "motion": "stretches V–O"}, {"frequency_cm-1": 898, "symmetry": "Ag", "relative_intensity": null, "raman_active": true, "kinetic_energy": "O 99%", "motion": "stretches V–O symmetrically"}, {"frequency_cm-1": 918, "symmetry": "Bg", "relative_intensity": null, "raman_active": true, "kinetic_energy": "O 72%, V 28%", "motion": "stretches V–O antisymmetrically"}, {"frequency_cm-1": 945, "symmetry": "Bu (⊥ b)", "relative_intensity": 0, "raman_active": false, "kinetic_energy": "O 73%, V 27%", "motion": "stretches V–O antisymmetrically"}]}, "structure": {"cell": {"a": 18.538, "b": 7.121, "c": 8.12, "beta": 101.02}, "sites": [["K", "4e", 0, 0.118, 0.25], ["Th", "8f", 0.1537, 0.4074, 0.0356], ["V", "4e", 0, 0.6096, 0.25], ["V", "8f", 0.1894, 0.0821, 0.6843], ["O", "8f", 0.0313, 0.2636, 0.9253], ["O", "8f", 0.076, 0.4725, 0.2454], ["O", "8f", 0.1391, 0.1168, 0.1662], ["O", "8f", 0.1497, 0.2621, 0.5628], ["O", "8f", 0.2039, 0.1498, 0.8906], ["O", "8f", 0.2195, 0.4624, 0.324]], "relaxed_in": "r²SCAN", "starting_structure": "a calculated one from the Materials Project"}, "ground_state": {"method": "r²SCAN", "program": "dft", "energy_above_hull_meV_per_atom": 0, "magnetic_order": "none"}, "notes_on_the_results": {"notes": ["The Born charges, as means over directions and each element's atoms, are 1.32 for K, 6.27 for Th, 3.82 for V and −2.11 for O. A line's dipole needn't follow from the mean Born charges, since their principal values run from 2.54 to 5.53 for V and from −4.70 to −0.74 for O.", "The polar mode at 20 cm⁻¹ is so soft that a small error in the forces would move it far.", "The lowest vibration at Γ, at 20 cm⁻¹, is too near zero to tell whether the crystal would distort."]}, "run_times": {"this_property": ["r²SCAN DFPT Γ-point phonons, permittivity and Born charges with their ground state (36 atoms, 24 k-points, further k-points of its own for the field's response): 79 s on 16 vCPUs (AMD EPYC)."]}}